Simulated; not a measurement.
{"formula": "TaCrMn", "space_group": "Imma", "property": "Bader charges", "method": {"name": "r²SCAN, with Bader's analysis of the density", "program": "our DFT code", "known_error": "In our tests on over 100 crystals, our DFT code's and VASP's mean charges of an element differed by 0.01 e in the median, and by about 0.3 e at most, in perchlorates, where our DFT code's match a calculation with all the electrons."}, "notes": ["A Bader charge is not an oxidation state: in a salt it's usually smaller, and in an alloy it also counts how the atoms share the space.", "Our own script averages the atoms' charges, and gives any maximum of the density on a bond between two like atoms of a non-metal or metalloid to those atoms.", "Electrons between the atoms, as in an electride, count as an atom's unless the density has a maximum there.", "The values leave out spin–orbit coupling.", "The remaining notes are on the crystal's structure and ground state.", "r²SCAN puts the magnetic metals Cr, Fe and Co too low in energy beside many of their compounds, so one that has been made can seem unstable, most of all where that element is among its competing phases.", "r²SCAN can give a metal moments that are too large, or that the real one lacks, and can choose the wrong order."], "caution": "The crystal's structure or ground state is in some doubt; see the notes after the results.", "structure": {"cell": {"a": 4.811, "b": 4.978, "c": 6.856}, "sites": [["Ta", "4e", 0, 0.25, 0.6246], ["Cr", "4c", 0.25, 0.25, 0.25], ["Mn", "4a", 0, 0, 0]], "relaxed_in": "r²SCAN", "starting_structure": "a calculated one from the Alexandria database"}, "values": {"mean_charges_e": {"Ta": 0.71, "Cr": -0.21, "Mn": -0.51}, "mean_basin_volumes_Å3": {"Ta": 15.5, "Cr": 12.5, "Mn": 13.1}}, "ground_state": {"method": "r²SCAN", "program": "our DFT code", "energy_above_hull_meV_per_atom": 90, "magnetic_order": "antiferromagnetic"}, "notes_on_the_results": {"notes": ["The remaining notes are on the crystal's structure and ground state.", "In its magnetic order, a distortion strains the crystal by up to 0.2%, which is averaged out in the structure that is given."]}, "run_times": {"this_property": ["Our DFT code, r²SCAN single point with Bader charges (12 atoms, 576 k-points, spin-polarised): 57 s on 16 vCPUs (AMD EPYC)."]}}